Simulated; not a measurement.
{"formula": "CsRh5S8", "space_group": "C2/m", "property": "refractive index and optical absorption", "method": {"name": "r²SCAN by independent particles, moved to HSE06's gap, without excitons, local fields, phonons or spin–orbit coupling", "program": "dft", "known_error": "In our tests on 54 crystals with direct gaps over 1.2 eV, it missed the refractive index measured below the gap by 3% on average, while Abbe numbers were about a quarter too high, and absorption near the edge was often only half the measured."}, "notes": ["The onsets share the error of HSE06's gap. In our tests on 13 compounds of Ru, Rh or Os without moments, to which it gave under 2.3 eV, HSE06's gap was always wider than the measured one, by 0.35 eV on average.", "Coordinates of k are in the reciprocal axes of the conventional cell."], "structure": {"cell": {"a": 18.174, "b": 3.527, "c": 8.685, "beta": 105.73}, "sites": [["Cs", "2a", 0, 0, 0], ["Rh", "2d", 0, 0.5, 0.5], ["Rh", "4i", 0.1599, 0, 0.4728], ["Rh", "4i", 0.2028, 0, 0.8289], ["S", "4i", 0.0778, 0, 0.6349], ["S", "4i", 0.2619, 0, 0.3444], ["S", "4i", 0.323, 0, 0.0162], ["S", "4i", 0.412, 0, 0.6622]], "relaxed_in": "r²SCAN", "starting_structure": "a calculated one from the Alexandria database"}, "values": {"refractive_index_at_long_wavelengths": 3.61, "electronic_permittivity": 13.0, "refractive_index_at_589_nm": 4.91, "refractive_index_at_589_nm_by_polarisation": {"at 22° from c": 4.16, "at 37° from a": 4.63, "along b": 5.83}, "birefringence_at_long_wavelengths": 0.346, "birefringence_at_589_nm": 1.665, "abbe_number": null, "onset_of_direct_absorption_at_1_per_μm_eV": 1.74, "onset_above_band_gap_eV": 0.35, "onset_of_direct_absorption_at_10_per_μm_eV": 1.85, "direct_absorption_at_589_nm_per_μm": 21, "efficiency_of_an_ideal_solar_cell_0.5_μm_thick_by_direct_absorption_percent": 21.2}, "ground_state": {"method": "r²SCAN", "program": "dft", "energy_above_hull_meV_per_atom": 0, "magnetic_order": "none"}, "notes_on_the_results": {"notes": ["Every transition is moved up by 0.74 eV, which makes the least direct gap 1.74 eV, as in HSE06. The band gap in HSE06 is 1.39 eV, and without phonons nothing is absorbed between the two.", "The transition across r²SCAN's least direct gap, at a point near k = (0.18, 0.22, −0.23), is weak: its Kane energy 2|p|²/m is 0.13 eV, as a mean over polarisations. The first transition at that point whose mean Kane energy is 1 eV or more lies 1.00 eV higher.", "The polarisations' onsets lie close together: their spread, from where one reaches 1 per μm to where all do, is 0.03 eV.", "Up to 9 eV, the mean ε₂, smoothed by 0.1 eV, has a peak of 20 at 2.5 eV.", "Light of 589 nm lies above the direct gap, so the index there is the real part of a complex one, which we haven't tested and which can change fast with the wavelength. The mean index doesn't rise from 656 nm to 486, where it is 5.11 and 4.13, so it has no Abbe number.", "Sunlight (AM1.5G) offers 33.3 mA/cm² above the band gap of 1.39 eV, of which a film 500 nm thick on a mirror, with no reflection at its front, absorbs 21.3 by direct transitions. With only the radiative loss of a perfect absorber with that gap, a film's efficiency would be 21.2%. With so indirect a gap a real film also absorbs with a phonon's help, as silicon does, and could be far more efficient.", "The remaining notes are on the crystal's structure and ground state.", "At its size, the gap in r²SCAN is typically 20 to 40% too narrow, by our tests, and can be under half the real one."]}, "run_times": {"this_property": ["HSE06 single point with band energies (14 atoms, 60 k-points, bands at 8 k-points): 29 s on 16 vCPUs (AMD EPYC).", "r²SCAN single point with independent-particle optics (14 atoms, 144 k-points, 149 bands, k·p interpolation between the k-points): 2.0 min on 4 vCPUs (Intel Xeon).", "r²SCAN single point with independent-particle optics (14 atoms, 144 k-points, 1 k-point for the optics, 45 empty bands): 53 s on 4 vCPUs (Intel Xeon).", "Together these used 19 vCPU-minutes."]}}